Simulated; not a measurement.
{"property": "formation energy and charge levels of a defect in a 2D semiconductor or insulator", "host": "monolayer PtSe₂ (1T)", "formula": "PtSe2", "defect": "C on a site of Se", "symbol": "C_Se", "series": ["Atoms on a site of Se, in monolayer PtSe₂, with what is put in changing", "Monolayers with C on the site of an anion, with the host changing"], "method": "Plane-wave PAW DFT in our DFT code, on a free-standing monolayer that repeats only in its plane, with no symmetry and no vibrations. r²SCAN+rVV10 made 61 rough relaxations in a cell of 36 sites at one k-point, from different sites, remade bonds, random moves and net spins, and from the lowest neutral shapes among 120 relaxations in the learned potential PET-MAD and in another. r²SCAN+rVV10 relaxed the lowest few at each charge in the main cell of 75 sites at Γ, and HSE06, which has no dispersion here, relaxed the lowest few of those, and each charge's shape at the next. r²SCAN+rVV10 also tried HSE06's lowest. rev-vdW-DF2 relaxed only r²SCAN+rVV10's lowest, or failing that HSE06's. Each of these three functionals has its own lattice, which is held. Forces were brought under 0.025 eV/Å. The charges from −2 to +2 were tried. The screened hybrid is a single point on HSE06's structure. It is r²SCAN with a share of exact exchange that follows the sheet's calculated screening, from 6% at short range to 100% at long range. Spin–orbit coupling is only in the values that name it, which are single points with any moment along the normal. Each listed charge's lowest state in the main cell was tested by our DFT code's search for lower electronic states. A charged cell is corrected to a lone defect by our own form of the dielectric-slab correction (after Komsa and others, Phys. Rev. X 4, 031044), with r²SCAN+rVV10's static polarisabilities and the far atoms' potentials.", "lab_check_and_known_error": "This kind missed its lab check for levels, sites and ionisation energies, and passed it for the type of doping. The levels were measured by tunnelling in Mo and W dichalcogenides on substrates, while these sheets are free, and are themselves uncertain by 0.1 to 0.35 eV. With spin–orbit shifts added, HSE06's one-electron levels missed 21 measured depths by 0.30 eV on average (14% of the gap, against a mark of 10%), mostly by being shallower, and ordered 87% of clearly different pairs rightly. Its charge transition levels missed 12 by 0.29 eV (15%), the screened hybrid's by 0.27 (14%), and both ordered only 55% rightly. HSE06 had the measured type of doping in 24 of 26 cases, and the site, shape or spin in 10 of 14, some of them measured on thicker crystals, and two hosts' ionisation energies missed by 3% on average. Before doubtful measurements were set aside those were 25 of 29, 10 of 15 and, for three hosts, 6%. No formation energy was checked against a measurement. In r²SCAN+rVV10, and mostly in Mo and W dichalcogenides, a cell about twice as large moved formation energies and levels by 0.02 eV on average (under 1% of the mean energy or gap), though a shallow carrier's can move by 0.2. In that functional VASP repeated 49 formation energies to 0.02 eV on average (0.7% of their mean size), and 99 levels to under 0.01 eV (0.3% of the gap). In 59 cases from across this kind, a search with three times the starts found an HSE06 state that was over 0.1 eV lower (4% of a typical gap) at 10 of 195 charges, by up to 0.85 eV, though at none in a Mo or W dichalcogenide.", "definitions": "A defect counts as named while its guests stay near their sites and no other atom leaves its own by most of a bond. Other defects of the same atoms, such as swaps, weren't searched in full. Charge transition levels are thermodynamic, between the lowest shapes and spins found at each charge, and include the weakly screened energy of charging a sheet in vacuum. Of the band gaps, only the screened hybrid's and G₀W₀'s have that energy too, so a level just beyond another method's edge (a negative depth) can be inside a free sheet's gap. The screened hybrid's depths can be a few tenths of an eV too large, as its gap is mostly wider than G₀W₀'s and lacks spin–orbit coupling. A substrate or a dielectric would narrow the gap, and make donors and acceptors shallower. A carrier spreads over the cell if its mean weight on the outer half of the atoms is over 60% of that on all. A charge that is only such a carrier isn't counted, and a method that doesn't hold a charge has no value for its levels. A defect that is positive at mid-gap acts as a donor, and one that is negative as an acceptor, while a neutral one may still be a deep trap. There two charges are given where a level lies within 0.1 eV, and a neutral defect's spread carrier counts as given up. The screening length is 2π times the in-plane polarisability. One-electron levels are Kohn–Sham eigenvalues above that method's valence band, aligned by the far atoms with no charge correction. They're among the ten bands on either side of the last filled one, less those that spread over the cell. Without spin or spin–orbit coupling each holds two electrons. HSE06's solid reservoirs have r²SCAN+rVV10's cells, which are scaled to its own minimum unless they hold layers, chains or molecules. In a limit that is rich in one of the host's elements, the monolayer sets the other's, and no further compound is considered. A method in which the monolayer is unstable against its elements has no such limits. Heights count from the bent sheet, and nearest atoms are in Å from the defect's middle, with z along the normal. Moments are Hirshfeld's. A small v is a vacancy.", "notes": ["HSE06 suits metals poorly, so its formation energies that rest on metallic Pt are less sure, though the levels don't rest on that. In HSE06, r²SCAN+rVV10 and rev-vdW-DF2 that metal has a cohesion of about 4.9, 6.1 and 5.9 eV an atom.", "At the charge +2, HSE06 didn't hold a further hole at the defect.", "At the charge -2, HSE06 didn't hold a further electron at the defect.", "In HSE06 the charge -1 is stable over less than 0.15 eV, which is within the method's error."], "host_values": {"lattice_constants_Å": {"HSE06": [3.692], "r²SCAN+rVV10": [3.684], "rev-vdW-DF2": [3.719]}, "bonds_in_HSE06_Å": {"Pt–Se": [2.5]}, "band_gap_eV": {"HSE06": 1.98, "screened hybrid": 2.47, "r²SCAN+rVV10": 1.57, "rev-vdW-DF2": 1.3, "r²SCAN+rVV10 with spin–orbit coupling": 1.4, "G₀W₀ from r²SCAN, on HSE06's structure": 2.35}, "valence_band_from_the_vacuum_eV": {"HSE06": -6.13, "screened hybrid": -6.44, "r²SCAN+rVV10": -5.95, "rev-vdW-DF2": -5.86, "r²SCAN+rVV10 with spin–orbit coupling": -5.75}, "static_screening_length_in_r²SCAN+rVV10_Å": 45.9, "formation_energy_eV_per_formula_unit": {"HSE06": -1.55, "r²SCAN+rVV10": -1.06, "rev-vdW-DF2": -0.88}}, "formation_energy_when_neutral_eV": {"caution": "Some of these results are doubtful; see the notes after them.", "from graphite and solid Se (P3_121)": {"HSE06": 4.11, "r²SCAN+rVV10": 3.85, "rev-vdW-DF2": 3.59}, "on the two limits": "They are lower bounds, since a guest's own compounds with the host's elements may form first, which can raise them by several eV.", "Pt-rich, with C from graphite": {"HSE06": 3.33, "r²SCAN+rVV10": 3.32, "rev-vdW-DF2": 3.15}, "Se-rich, with C from graphite": {"HSE06": 4.11, "r²SCAN+rVV10": 3.85, "rev-vdW-DF2": 3.59}, "notes_on_the_results": {"caution": ["The defect overlaps its images, so this value depends on the cell's size. In r²SCAN+rVV10 it moves by +0.13 eV from Γ to the zone's boundary."]}}, "charge_with_the_Fermi_level_at_mid_gap": {"HSE06": "0", "screened hybrid": "0", "r²SCAN+rVV10": "0", "rev-vdW-DF2": "0"}, "charges_stable_within_the_gap": {"HSE06": [0, -1], "screened hybrid": [1, 0, -1]}, "charge_transition_levels": [{"transition": "(+1/0)", "from_the_vacuum_eV": {"HSE06": -6.3, "screened hybrid": -6.27, "r²SCAN+rVV10": -6.18, "rev-vdW-DF2": -6.1}, "above_the_valence_band_eV": {"HSE06": -0.16, "screened hybrid": 0.18, "r²SCAN+rVV10": -0.23, "rev-vdW-DF2": -0.24}, "below_the_conduction_band_eV": {"HSE06": 2.14, "screened hybrid": 2.3, "r²SCAN+rVV10": 1.8, "rev-vdW-DF2": 1.55}}, {"transition": "(0/-1)", "from_the_vacuum_eV": {"HSE06": -4.25, "screened hybrid": -4.29, "r²SCAN+rVV10": -4.25, "rev-vdW-DF2": -4.3, "r²SCAN+rVV10 with spin–orbit coupling": -4.24}, "above_the_valence_band_eV": {"HSE06": 1.89, "screened hybrid": 2.15, "r²SCAN+rVV10": 1.7, "rev-vdW-DF2": 1.56, "r²SCAN+rVV10 with spin–orbit coupling": 1.51}, "below_the_conduction_band_eV": {"HSE06": 0.09, "screened hybrid": 0.33, "r²SCAN+rVV10": -0.13, "rev-vdW-DF2": -0.25, "r²SCAN+rVV10 with spin–orbit coupling": -0.11}}], "agreement_of_the_methods": "HSE06, r²SCAN+rVV10 and rev-vdW-DF2 agree on the sign of the formation energy from the elements, and span 0.52 eV, or 13% of the largest. HSE06, screened hybrid, r²SCAN+rVV10 and rev-vdW-DF2 agree on its charge at mid-gap. From the vacuum, the 4 functionals' (+1/0) levels span 0.20 eV, or 10% of HSE06's gap. From the vacuum, the 4 functionals' (0/-1) levels span 0.05 eV, or 3% of HSE06's gap.", "states": [{"charge": 1, "method": "HSE06", "net_spin_μB": 1, "structure": "One C lies 0.92 Å inwards and 0.07 Å sideways from a site of Se, with 3 Pt at 2.00 and 2.05 (×2) Å. The sheet bends by 0.1 Å across the cell.", "largest_moments_μB": ["Se 0.17", "Se 0.15", "C 0.08", "Se 0.08", "Se 0.07"], "Bader_charges_e": ["C -0.24"], "one_electron_levels_in_the_gap_eV": {"HSE06": ["1.83: up, empty, 42% on Se, 35% on Pt, 23% on C", "0.30: down, empty, 75% on Se, 16% on Pt, 8% on C", "1.85: down, empty, 44% on Se, 35% on Pt, 21% on C"]}, "charge_correction_eV": 0.72, "nearest_atoms": ["C 0.00 0.00 0.23", "Pt -0.01 -1.95 -0.21", "Pt 1.70 1.06 -0.19", "Pt -1.70 1.06 -0.19", "Se 1.90 -1.03 -1.55", "Se -1.91 -1.03 -1.55", "Se -0.01 2.26 -1.58", "Se -3.55 0.06 1.19", "Se 3.55 0.06 1.20", "Se -1.77 3.16 1.17", "Se 1.76 3.16 1.17", "Se 1.78 -3.05 1.18", "Se -1.79 -3.05 1.18"]}, {"charge": 0, "method": "HSE06", "net_spin_μB": 0, "structure": "One C lies 0.91 Å inwards from a site of Se, with 3 Pt at 2.04 Å. The sheet bends by 0.2 Å across the cell.", "Bader_charges_e": ["C -0.26"], "one_electron_levels_in_the_gap_eV": {"HSE06": ["1.89: empty, 48% on Se, 36% on Pt, 16% on C"], "r²SCAN+rVV10 with spin–orbit coupling": ["1.27 (×2): empty"]}, "nearest_atoms": ["C 0.00 0.00 0.24", "Pt 0.00 -1.99 -0.22", "Pt -1.72 0.99 -0.22", "Pt 1.72 0.99 -0.22", "Se -1.90 -1.10 -1.57", "Se 1.90 -1.10 -1.57", "Se 0.00 2.20 -1.57", "Se 1.78 3.09 1.17", "Se -1.78 3.09 1.17", "Se 3.57 0.00 1.17", "Se -3.57 0.00 1.17", "Se 1.79 -3.09 1.17", "Se -1.79 -3.09 1.17"]}, {"charge": -1, "method": "HSE06", "net_spin_μB": 1, "structure": "One C lies 0.72 Å inwards from a site of Se, with 3 Pt at 2.10 Å. The sheet bends by 0.2 Å across the cell.", "largest_moments_μB": ["C 0.56", "Pt 0.09", "Pt 0.09", "Pt 0.09"], "Bader_charges_e": ["C -0.33"], "one_electron_levels_in_the_gap_eV": {"HSE06": ["0.17 (×2): up, filled, 76% on Se, 15% on Pt, 8% on C", "1.03: up, filled, 39% on C, 34% on Se, 27% on Pt", "0.25 (×2): down, filled, 73% on Se, 17% on Pt, 10% on C"], "r²SCAN+rVV10 with spin–orbit coupling": ["0.02: filled", "0.06: filled", "0.17: filled", "0.22: filled", "0.99: filled"]}, "charge_correction_eV": 0.74, "nearest_atoms": ["C 0.00 0.00 0.43", "Pt 0.00 -1.99 -0.21", "Pt -1.73 1.00 -0.21", "Pt 1.73 1.00 -0.21", "Se 0.00 2.16 -1.54", "Se -1.87 -1.08 -1.54", "Se 1.88 -1.08 -1.54", "Se -1.78 3.10 1.16", "Se 1.80 -3.09 1.16", "Se 1.78 3.10 1.16", "Se -1.80 -3.09 1.16", "Se 3.58 -0.01 1.16", "Se -3.58 -0.01 1.16"]}], "lowest_neutral_shapes_of_the_search": [{"method": "r²SCAN+rVV10, roughly, in the small cell", "above_the_lowest_eV": 0.0, "net_spin_μB": 0, "structure": "One C lies 0.88 Å inwards from a site of Se, with 3 Pt at 2.04 Å."}, {"method": "r²SCAN+rVV10, roughly, in the small cell", "above_the_lowest_eV": 2.43, "net_spin_μB": 0, "structure": "One Se lies 0.38 Å outwards and 1.12 Å sideways from a site of Se, with 1 C at 1.92 Å and 2 Pt at 2.48 and 2.66 Å. From it, that site's other neighbours are 1 Pt at 3.69 Å. One C lies 0.26 Å inwards and 0.92 Å sideways from a site of Se, with 1 Se at 1.92 Å and 2 Pt at 2.06 Å. From it, that site's other neighbours are 1 Pt at 3.27 Å. Those two sites are 3.69 Å apart, in one plane of atoms."}], "run_times": ["r²SCAN+rVV10 single point in our DFT code (36 atoms): 16 s on 4 vCPUs (AMD EPYC).", "r²SCAN+rVV10 rough relaxations of the search, up to eight in turn, in our DFT code, 14 runs (36 atoms): 42 to 792 s each on 4 vCPUs (AMD EPYC, Intel Xeon).", "relaxations with a learned potential, and not DFT (36 atoms): 2 s on one shared H100.", "relaxations with the learned potential PET-MAD, and not DFT (36 atoms): 76 s on 16 vCPUs (AMD EPYC).", "r²SCAN+rVV10 single point in our DFT code, 5 runs (75 atoms): 33 to 106 s each on 16 vCPUs (AMD EPYC).", "r²SCAN+rVV10 relaxation in our DFT code, 8 runs (75 atoms): 93 to 766 s each on 16 vCPUs (AMD EPYC, Intel Xeon).", "HSE06 single point in our DFT code (75 atoms): 15 s on one H200.", "HSE06 relaxation in our DFT code, 8 runs (75 atoms): 121 to 1,885 s each on 16 vCPUs (AMD EPYC, Intel Xeon).", "HSE06 relaxation in our DFT code (75 atoms): 21 s on one H200.", "HSE06 search for a lower electronic state in our DFT code, 3 runs (75 atoms): 24 to 36 s each on one H200.", "r²SCAN+rVV10 search for a lower electronic state in our DFT code, 3 runs (75 atoms): 192 to 488 s each on 16 vCPUs (AMD EPYC).", "screened hybrid single point in our DFT code (75 atoms): 23 s on one H200.", "screened hybrid single point with a search for a lower electronic state in our DFT code, 3 runs (75 atoms): 37 to 94 s each on one H200.", "rev-vdW-DF2 single point in our DFT code (75 atoms): 21 s on 16 vCPUs (AMD EPYC).", "rev-vdW-DF2 relaxation with a search for a lower electronic state in our DFT code, 3 runs (75 atoms): 59 to 185 s each on 16 vCPUs (AMD EPYC).", "r²SCAN+rVV10 spin–orbit single point in our DFT code (75 atoms): 12 s on one H100.", "r²SCAN+rVV10 spin–orbit single point with a search for a lower electronic state in our DFT code, 3 runs (75 atoms): 18 to 33 s each on one H200."]}